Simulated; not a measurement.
{"property": "hyperfine couplings of a paramagnetic defect, as ESR and ENDOR would see them", "host": "germanium", "formula": "Ge", "defect": "an interstitial Cr", "symbol": "Cr_i", "charge": 1, "spin_S": "5/2", "method": "Every coupling is calculated by DFT, and not measured, in the plane-wave PAW program VASP 6.6.1 (a patched build), with the tensors as in Szász, Hornos, Marsman and Gali (Phys. Rev. B 88, 075202). Each is under its method's name: the screened hybrid HSE06; DD-PBE0, an unscreened hybrid with a share of 1/ε∞ = 0.065 of exact exchange (with ε∞ from HSE06 in our DFT code); the meta-GGA r²SCAN; or the GGA PBEsol. With less exact exchange a trapped carrier tends to spread further. The cell has 216 sites, on the measured lattice (at 298 K, doi:10.1107/S0021889875010965), with one mean-value k-point, a cutoff of 400 eV and the PAW files Cr_pv and Ge_GW. The starting structure and the spin came from an earlier search over sites, shapes and spins, in r²SCAN and HSE06 in our DFT code. HSE06 relaxed it at that spin, aiming at forces under 0.05 eV/Å. Each method was then made self-consistent at that one structure and spin, from HSE06's orbitals. To show the one k-point's error, which is probably smaller in the hybrids, PBEsol was also run on a 2×2×2 Monkhorst–Pack mesh. The contact term includes VASP's perturbative term for the core's polarisation at Cr, which VASP finds with a GGA's potential in every method. It leaves out the frozen core's polarisation at Ge. No quadrupole coupling is given for Ge, as the field gradient there depends too much on the PAW file or on spin–orbit coupling. No zero-field splitting is given, since this method can't give one for spins on heavier atoms or on separate anions. The calculation is scalar-relativistic, with no spin–orbit coupling, and so has no g shift and no orbital term. It has no vibrations either. Nuclear spins, moments and abundances are from EasySpin's table, after Stone (IAEA INDC(NDS)-0658 and 0650).", "lab_check": "For transition-metal guests' own nuclei, the method missed its check against 28 measured couplings: HSE06's median error in a coupling's size was 39%, with 8 within 30%. DD-PBE0's was 39%, r²SCAN's 51% and PBEsol's 48%. Even the 16 d³ and d⁵ ions of V to Fe, which have little orbital moment, were all too small in size in HSE06, by 30 to 57%. The 5 d⁷ and d⁸ ions of Co, Ni and Cu, whose orbital term is left out, were all too large, by 15 to 216%. For nuclei other than transition-metal guests' own, the method passed its check against 73 measured couplings of 45 centres: HSE06's median error in a coupling's size was 7%, with 65 within 30%. DD-PBE0's was 7%, r²SCAN's 10% and PBEsol's 19%. HSE06's median error in 16 measured quadrupole couplings' sizes was 8%, and 58 of 71 centres had the point group of their source's model. Signs weren't checked, and many of the measured values were read from abstracts or from others' tables. Another 8 measured centres have no finished calculation.", "known_error": "In tests in HSE06 on a few centres, the largest coupling of the atom with the most spin changed by up to 7% in a cell twice as large (5 centres, in SiC, AlN, Si₃N₄ and HfO₂), by up to 3% with a higher cutoff and finer grids (9 centres), and by under 1% when relaxed further (10). In the first two of those tests, weaker couplings changed by up to 11% and 6%. All of those were at the Γ point. For five more centres in smaller cells of InGaZnO₄, In₂O₃ and ZnO, three of them at a mean-value point, the higher cutoff and finer grids changed none by over 4%. In narrower gaps the spin reaches further, and the errors are larger: for Se⁺ in Si, in PBEsol, 512 sites on a mesh changed the nearest Si's coupling by about 20%, and a weaker one by over a factor of two. Each PAW file was tested on a few small radicals or free ions, against all-electron X2C in PySCF in the same functional, with the coupling's operator by our own code. Each isotope below has VASP's error in a for the worst test with s-like spin, and for the worst with pure p or d spin, whose a comes from polarisation alone, where there was such a test. Those errors are percentages of the all-electron HSE06 value, and a positive one lies on the side away from zero. With p or d spin, much of r²SCAN's and PBEsol's difference from HSE06 in a is this error in the core's treatment, so b and the atoms' spins compare the functionals more fairly. The field gradients weren't tested in that way. Quadrupole couplings of B, Zn, Ga, Ge and In may be somewhat off. Searching 47 defects again, with three times the random moves, found a state that was over 0.1 eV lower at 5 of their 154 stable charges (3%), all in oxides.", "definitions": "Couplings are for H = S·A·I, with the state's whole spin S, and include the sign of the isotope's magnetic moment. The isotropic part a is the contact term. The axial part b is half of the dipolar principal value of largest size, so an axial tensor has a + 2b along its axis and a − b across it. At g = 2, 28.0 MHz splits a line by 1 mT. Vzz is the electric field gradient's principal value of largest size, and η is |Vxx − Vyy|/|Vzz|. In the methods other than HSE06, b and Vzz are from the principal values whose axes lie nearest to HSE06's. An atom's spin is the net spin, in electrons, of all the space that is nearer to it than to any other atom, so a vacancy's is shared among its neighbours. The parts by angular momentum are those within its PAW sphere, which misses much of a diffuse orbital and can take in some of a neighbour's. Places are in Å from the defect's middle. They and the axes are in the Cartesian frame of the primitive cell below. A small v is a vacancy.", "notes": ["Spin lies in the d shell of Cr. Except in high-spin d⁵ and octahedral d³, the missing orbital term can change its couplings by up to a factor of three, or even their sign."], "structure_in_HSE06": {"in_words": "One Cr lies between the sites, with 10 Ge at 2.57 to 2.86 Å.", "atoms_as_element_x_y_z_spin": ["Cr 0.00 0.00 0.00 4.23", "Ge 1.48 -1.49 1.49 0.06", "Ge -1.49 -1.48 -1.48 0.06", "Ge 1.48 1.49 -1.49 0.06", "Ge -1.49 1.49 1.49 0.06", "Ge 2.85 0.00 0.00 0.04", "Ge 0.00 -2.85 0.00 0.04", "Ge 0.00 0.00 -2.86 0.04", "Ge -0.01 0.00 2.86 0.04", "Ge 0.00 2.86 0.00 0.04", "Ge -2.86 0.00 0.00 0.04"]}, "spin_on_all_atoms_by_element": {"HSE06": {"Cr": 4.23, "Ge": 0.77}, "DD-PBE0": {"Cr": 4.0, "Ge": 1.0}, "r²SCAN": {"Cr": 4.08, "Ge": 0.91}, "PBEsol": {"Cr": 3.82, "Ge": 1.18}, "PBEsol on the mesh": {"Cr": 3.82, "Ge": 1.18}}, "isotopes": {"⁵³Cr": {"I": "3/2", "γ/2π_MHz/T": -2.411, "Q_barn": -0.15, "natural_abundance_percent": 9.501, "tests_on_radicals": {"with pure d spin": {"all_electron_a_in_HSE06_MHz": 62.9, "VASP's_error_percent": {"HSE06": 1, "r²SCAN": 27, "PBEsol": 7}}}}, "⁷³Ge": {"I": "9/2", "γ/2π_MHz/T": -1.49, "Q_barn": -0.19, "natural_abundance_percent": 7.73, "tests_on_radicals": {"with s-like spin": {"all_electron_a_in_HSE06_MHz": -209, "VASP's_error_percent": {"HSE06": 1, "r²SCAN": -2, "PBEsol": 1}}, "with pure p spin": {"all_electron_a_in_HSE06_MHz": -60.2, "VASP's_error_percent": {"HSE06": -3, "r²SCAN": -14, "PBEsol": 0}}, "VASP's_error_in_b_in_HSE06_percent": 1}}}, "about_the_shells": "No symmetry was imposed on the runs. The approximate point group has those of the crystal's operations that keep the nearby atoms within 0.07 Å (0.2 Å in a flexible network, if its bonds match), and the main spins and their couplings within 15%, in HSE06 or on a mesh if one was run. Spins and tensors are averaged over it, since the supercell and its k-point often have less symmetry than the defect. Where they split like nuclei by more than that, the group found is too low. A shell is the nuclei of one element that lie about as far from the defect's middle and whose principal values match within about 5% of the largest, by symmetry or by chance. Its values are their mean, and its place, neighbours and axis are those of one of them. Only the defect's own atoms, those with the most spin and the most strongly coupled are given, and none that lies nearly as close to the defect's image in the next cell. The values are for one frozen structure, whose spin can be gathered on fewer atoms than ESR finds. A real centre that hops or tunnels between like distortions shows their average, and one on another of the host's sites may differ.", "approximate_point_group": "Td", "shells": [{"nucleus": "⁵³Cr", "count": 1, "role": "the defect's own and the one with the most spin in HSE06", "place_Å": "0.00 0.00 0.00", "neighbours": "10 Ge at 2.57 to 2.86 Å", "spin_on_each_atom": {"HSE06": 4.228, "DD-PBE0": 3.998, "r²SCAN": 4.085, "PBEsol": 3.822, "PBEsol on the mesh": 3.824}, "spin_in_its_sphere_in_HSE06": {"s": 0.035, "p": 0.035, "d": 3.917}, "isotropic_a_MHz": {"HSE06": 19.3, "DD-PBE0": 15.9, "r²SCAN": 9.29, "PBEsol": 15.3, "PBEsol on the mesh": 15.3}, "core's_part_of_a_in_HSE06_MHz": 44.8, "axial_b_MHz": {"HSE06": 0.0, "DD-PBE0": 0.0, "r²SCAN": 0.0, "PBEsol": 0.0, "PBEsol on the mesh": 0.0}, "principal_values_in_HSE06_MHz": [19.3, 19.3, 19.3], "quadrupole_coupling_eQVzz/h_MHz": {"HSE06": 0.0, "DD-PBE0": 0.0, "r²SCAN": 0.0, "PBEsol": 0.0, "PBEsol on the mesh": 0.0}}, {"nucleus": "⁷³Ge", "count": 4, "place_Å": "1.48 1.49 -1.49", "from_the_nearest_atom_with_the_most_spin_Å": 2.58, "neighbours": "4 Ge at 2.43 to 2.51 Å and 1 Cr at 2.58 Å", "spin_on_each_atom": {"HSE06": 0.056, "DD-PBE0": 0.067, "r²SCAN": 0.06, "PBEsol": 0.074, "PBEsol on the mesh": 0.074}, "spin_in_its_sphere_in_HSE06": {"s": -0.005, "p": 0.009, "d": 0.009}, "isotropic_a_MHz": {"HSE06": 3.16, "DD-PBE0": 2.71, "r²SCAN": 2.46, "PBEsol": 2.34, "PBEsol on the mesh": 2.35}, "axial_b_MHz": {"HSE06": 0.32, "DD-PBE0": 0.36, "r²SCAN": 0.38, "PBEsol": 0.37, "PBEsol on the mesh": 0.37}, "principal_values_in_HSE06_MHz": [3.79, 2.84, 2.84], "axis_of_b_in_HSE06": "0.58 0.58 -0.58"}, {"nucleus": "⁷³Ge", "count": 6, "place_Å": "0.00 0.00 -2.86", "from_the_nearest_atom_with_the_most_spin_Å": 2.86, "neighbours": "4 Ge at 2.45 to 2.51 Å and 1 Cr at 2.86 Å", "spin_on_each_atom": {"HSE06": 0.042, "DD-PBE0": 0.05, "r²SCAN": 0.046, "PBEsol": 0.056, "PBEsol on the mesh": 0.055}, "spin_in_its_sphere_in_HSE06": {"s": 0.001, "p": 0.007, "d": 0.004}, "isotropic_a_MHz": {"HSE06": -1.35, "DD-PBE0": -1.44, "r²SCAN": -1.75, "PBEsol": -1.45, "PBEsol on the mesh": -1.46}, "axial_b_MHz": {"HSE06": -0.59, "DD-PBE0": -0.62, "r²SCAN": -0.67, "PBEsol": -0.63, "PBEsol on the mesh": -0.63}, "principal_values_in_HSE06_MHz": [-2.53, -1.02, -0.51], "axis_of_b_in_HSE06": "0.71 0.71 0.00"}, {"nucleus": "⁷³Ge", "count": 4, "place_Å": "2.89 2.89 -2.89", "from_the_nearest_atom_with_the_most_spin_Å": 5.01, "neighbours": "4 Ge at 2.43 to 2.44 Å", "spin_on_each_atom": {"HSE06": 0.003, "DD-PBE0": 0.008, "r²SCAN": 0.006, "PBEsol": 0.011, "PBEsol on the mesh": 0.011}, "spin_in_its_sphere_in_HSE06": {"s": 0.003, "p": -0.002, "d": 0.001}, "isotropic_a_MHz": {"HSE06": -2.3, "DD-PBE0": -2.55, "r²SCAN": -2.77, "PBEsol": -2.6, "PBEsol on the mesh": -2.6}, "axial_b_MHz": {"HSE06": -0.01, "DD-PBE0": -0.05, "r²SCAN": -0.04, "PBEsol": -0.07, "PBEsol on the mesh": -0.07}, "principal_values_in_HSE06_MHz": [-2.32, -2.29, -2.29]}, {"nucleus": "⁷³Ge", "count": 12, "place_Å": "-4.26 -1.42 1.43", "from_the_nearest_atom_with_the_most_spin_Å": 4.71, "neighbours": "4 Ge at 2.45 Å", "spin_on_each_atom": {"HSE06": 0.006, "DD-PBE0": 0.008, "r²SCAN": 0.007, "PBEsol": 0.009, "PBEsol on the mesh": 0.009}, "spin_in_its_sphere_in_HSE06": {"s": 0.002, "p": 0.001}, "isotropic_a_MHz": {"HSE06": -1.38, "DD-PBE0": -1.75, "r²SCAN": -1.8, "PBEsol": -1.97, "PBEsol on the mesh": -1.97}, "axial_b_MHz": {"HSE06": -0.05, "DD-PBE0": -0.06, "r²SCAN": -0.06, "PBEsol": -0.06, "PBEsol on the mesh": -0.06}, "principal_values_in_HSE06_MHz": [-1.48, -1.35, -1.31], "axis_of_b_in_HSE06": "0.63 0.55 -0.55"}, {"nucleus": "⁷³Ge", "count": 12, "place_Å": "-4.27 -4.26 -1.40", "from_the_nearest_atom_with_the_most_spin_Å": 6.19, "neighbours": "4 Ge at 2.45 Å", "spin_on_each_atom": {"HSE06": 0.003, "DD-PBE0": 0.004, "r²SCAN": 0.004, "PBEsol": 0.005, "PBEsol on the mesh": 0.005}, "spin_in_its_sphere_in_HSE06": {"s": 0.001, "p": 0.001}, "isotropic_a_MHz": {"HSE06": -0.5, "DD-PBE0": -0.64, "r²SCAN": -0.63, "PBEsol": -0.75, "PBEsol on the mesh": -0.75}, "axial_b_MHz": {"HSE06": -0.02, "DD-PBE0": -0.03, "r²SCAN": -0.03, "PBEsol": -0.03, "PBEsol on the mesh": -0.03}, "principal_values_in_HSE06_MHz": [-0.55, -0.48, -0.48]}], "agreement_between_methods": {"about": "Each is against HSE06. The overlap is 1 − Σ|s − s′|/Σ(|s| + |s′|) over all atoms, and is 1 where their spins are the same. The counts and the mean are over the shells above that have a principal value of 5 MHz or more in HSE06, and the mean is of the changes' sizes, in the principal value whose axis lies nearest to that of HSE06's largest.", "DD-PBE0": {"overlap_of_the_atoms'_spins": 0.95, "shells_with_the_same_sign_of_a": "1 of 1", "mean_change_in_the_largest_principal_value_percent": 18}, "r²SCAN": {"overlap_of_the_atoms'_spins": 0.97, "shells_with_the_same_sign_of_a": "1 of 1", "mean_change_in_the_largest_principal_value_percent": 52}, "PBEsol": {"overlap_of_the_atoms'_spins": 0.92, "shells_with_the_same_sign_of_a": "1 of 1", "mean_change_in_the_largest_principal_value_percent": 21}}, "host_crystal": {"space_group": "Fd-3m", "primitive_cell_Å": ["0.0000 2.8289 -2.8289", "-2.8285 -2.8288 0.0000", "0.0000 2.8289 2.8289"], "supercell_matrix": [[3, 6, 3], [3, 0, 3], [3, 0, -3]], "nearest_image_Å": 17}, "run_times": ["a rough start in PBEsol or PBEsol+U, an HSE06 relaxation, and the couplings in HSE06 and then in the three other methods, and in PBEsol on a mesh, in VASP (217 atoms): 36,982 s on 32 vCPUs (AMD EPYC)."]}